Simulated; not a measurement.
{"film": "amorphous In–Ga–Zn oxide (In:Ga:Zn = 5:1:3)", "defect": "a proton", "series": "Protons in whole cells of amorphous In–Ga–Zn oxides, from film to film", "method": "Plane-wave PAW DFT in our DFT code, at the one k-point (¼, ¼, ¼) and at the film's own fixed lattice. r²SCAN found the structures, with the middle of a smooth cutoff at 330 eV in the searches and then at 540 eV. HSE06, DD-PBE0 and HISS are single points at those structures, at 510 eV. DD-PBE0 has 1/ε∞ = 0.255 of exact exchange, by the film's calculated ε∞, and HISS is a double range-separated hybrid. An even number of electrons was relaxed without spin, and then tested for a lower magnetic state in r²SCAN, but not in the hybrids. \"HSE06, relaxed\" has each structure converged again in HSE06. The search alone was at the k-point (½, ½, ½). A site is named by the metals about its O in the perfect film. The proton was relaxed from three starts on every O, and from more on the lower ones, with no anneal of the film. The hydride was relaxed in holes throughout the cell, and again about the lowest. A minimum or a hop wasn't kept if its atoms that move over 0.5 Å are 20 or more, and form a chain across the cell, and so join their own images. A glass can relax for good when it's disturbed. So at low or limiting minima the defect was undone and the film relaxed, and any gain of over 0.05 eV was added back there, and at each minimum that is nearer to that film than to the first. That test can miss a gain, so a low site may still owe some of its depth to one. It can also find a gain that a form hadn't taken, which puts that form too high. At −1, H was also searched throughout the cell as a hydroxyl beside two electrons that metals trap, mostly by drawing two metals together as the O between them made way. That search was at (¼, ¼, ¼), and passed over any form whose undoing left the glass itself lower. Each such form has its own correction for images. It had no hops, so how fast it arises is unknown. The table's energies are r²SCAN single points at 540 eV on the search's structures. An O's lowest minimum may also be one that the search for hops came upon, and the low sites were searched hardest. The cell's lowest were relaxed again at 540 eV. A linear fit of ours, of the hybrids' energies to interatomic distances, then picked any further minima of charge +1 that a hybrid might put under the lowest, and up to three of those were converged too. One was passed over if it lay in another relaxed film, or if its own or a neighbour's undoing showed a gain in r²SCAN, or by that fit one of over half its depth in a hybrid. No value is the fit's. A formation energy has the Fermi level at the same method's conduction edge, with the atoms at rest, counts O from ½O₂ and H from ½H₂, and has Kumagai and Oba's correction for a charge's images, as the mean over the cell's converged structures at that charge. The level is the Fermi level at which the lowest forms that were found at the two charges tie, wherever they lie in the cell. It's counted from that edge, so one in the gap is negative. Lengths, charges and harmonic wavenumbers are r²SCAN's. In, Ga and Zn count as bonded to O within 2.65, 2.35 and 2.5 Å, and to H within 2.45, 2.2 and 2.25. A bond to O is broken or made if it passes that by 0.15 Å on both sides.", "film's_making": "The film is modelled by 6 cubic, periodic and stoichiometric cells of 168 atoms, with no surface and no hydrogen of their own. A learned potential cooled each from a melt, at 10 K/ps from 1,900 to 700 K, at no pressure. 2 more of this film's cells were dropped for beginning to crystallise. r²SCAN relaxed the cells to zero pressure, though a cube keeps a shear stress of about 1 GPa, and aged them: it put a vacancy (neutral, and +2) or a proton at each O, or a hydride beside each metal atom, relaxed, undid that and relaxed again, and kept any form that was over 0.04 eV lower with no O–O or metal–metal bond. A wider search can still find lower ones. A sputtered or ALD film isn't made so, and its structure may differ.", "known_errors": "In six cells of different compositions, r²SCAN's search for the proton went on with more starts at every O and about 70% more hops, which lowered the lowest site in one, by 0.06 eV. An anneal by a learned potential, of 32 ps at up to 900 K, then led to a deeper site in two, by 0.12 and 0.18 eV (9 and 15% of the long-range barrier), or in all six, by up to 0.5, if changes that span the cell count. None of those cells was of lowered density. Some of a site's depth in a hybrid may be a gain of the film's that r²SCAN lacks. The remaining tests were of defects at single sites in such films. Forms in five compositions were relaxed again in cells eight times as large, in r²SCAN at the lower cutoff and with no new search. Some bare vacancies then gave their electrons to the band, and fell by 0.4 to 1.5 eV (30% of r²SCAN's gap or more), so the small cell can hold forms that a film wouldn't. They were all three neutral ones whose filled level lay within 0.3 eV of the conduction edge, three of 13 from there to 0.7, and seven of nine at +1 within 0.6, but none of 13 deeper forms. With electrons kept at the defect, 39 levels moved by 0.05 eV (root mean square; 4% of that gap), and 81 formation energies by 0.06, but 20 others, in which more than five atoms move over 0.5 Å, by 0.18 (15%). At the same structures, 16 r²SCAN levels differed in VASP by 0.04 eV, and 40 formation energies by 0.07 (root mean squares; 3 and 5% of the gap). From each method's conduction edge, 29 levels lay on average 0.57 eV higher in r²SCAN than in the RPA with G₀W₀'s edge, and 0.40 higher in HSE06 (19 and 14% of G₀W₀'s gap). DD-PBE0's and HISS's differed from the RPA's by 2 and 5% of it (root mean squares), though their gaps are 17% wider. Those tests were made before the hydroxyl was searched at −1. With about twice the starts its energy stayed within 0.05 eV at 17 of 24 sites, fell at six, by up to 0.3 eV (about 25% of r²SCAN's gap), and rose at one, by 0.4. A site then also starts from the whole cell's other minima, which lowered about one in eight, by a median of 0.3 eV and up to 1.2. Others may be missed by as much. In cells eight times as large, 20 forms with two electrons trapped beside one H were relaxed again too. Five of the nine whose filled level lay over r²SCAN's conduction edge or within 0.3 eV of it gave them to the band, but none of 11 deeper ones. With their electrons kept, their levels moved by 0.05 eV (root mean square; 3% of r²SCAN's gap). With the hydroxyl, 13 r²SCAN levels differed in VASP by 0.02 eV (2% of the gap), and 11 lay on average 0.57 eV over the RPA's, HSE06's 0.36 over, DD-PBE0's 0.04 under and HISS's 0.06 over (19, 12, 1 and 2% of G₀W₀'s gap). The correction for images puts its whole charge at the H, which by a model of two point charges lowers its level by about 0.02 eV.", "lab_check": "We found no measured thermodynamic level or formation energy of this defect in an amorphous film, so those and their trends with composition are unchecked. r²SCAN and HSE06 make H a shallow donor in crystalline ZnO, In₂O₃ and β-Ga₂O₃, as H or muonium is observed to be, while DD-PBE0 and HISS put its (+1/−1) level 0.3 eV under β-Ga₂O₃'s conduction edge. In dense amorphous InGaZnO₄ each method makes the lowest H⁺ stabler than the lowest H⁻ up to the conduction edge, in all eight cells, and in HSE06 no neutral atom was stable at any of 58 sites, as measured carriers and muons imply. A hydroxyl beside two trapped electrons, which was searched after that check, is stabler than the cell's lowest H⁺ at the edge in one of them in DD-PBE0 and HISS, and in none in r²SCAN or HSE06. With no bar set, H⁻'s filled level there (at the 50 or so sites where it stood out from the valence band) was on average 27% shallower in HSE06 than a measured state that grows with H but may be OH's, and 3 to 6% deeper in HISS and DD-PBE0. Five of hydrogen's harmonic wavenumbers in crystalline ZnO and In₂O₃ were 5.3% from measured ones in r²SCAN (root mean square, with the stretches' anharmonicity taken out), which just misses our bar of 5%. HSE06's gap of amorphous InGaZnO₄ is 21% under measured ones, and DD-PBE0's and HISS's are 8 to 9% over.", "cell": {"name": "cell 6", "atoms": "In40 Ga8 Zn24 O96", "side_Å": 12.89, "film's_density_g/cm³": 6.31, "defects_per_cm³": "5e+20"}, "table_in_r²SCAN": {"columns": "the O and its metals; and at its lowest minimum, H's distances to that O and to the next in Å, the furthest move of an atom of the film in Å, and the energy. Energies are in eV, over the table's lowest.", "rows": ["72 In2Zn 1.004 1.69 1.7 0.53", "73 InGaZn 1.002 1.67 0.6 0.89", "74 In2Zn2 0.995 1.72 0.7 0.83", "75 In3Zn 0.971 2.23 0.7 0.90", "76 In3Zn 0.969 2.26 0.7 1.08", "77 InGaZn2 1.005 1.64 0.6 0.86", "78 In3Zn 0.991 1.76 0.6 0.83", "79 In2Ga 0.968 2.35 0.7 1.08", "80 In2Zn 0.971 2.25 0.7 0.17", "81 InGa2Zn 0.983 1.82 1.1 0.83", "82 In3Zn 0.985 1.77 0.8 1.15", "83 In3 1.025 1.53 0.6 0.17", "84 GaZn3 0.986 1.83 1.4 0.74", "85 In2Zn 1.022 1.63 0.9 0.62", "86 In2Zn2 0.976 2.12 0.4 0.86", "87 In3Ga 0.999 1.74 0.6 1.13", "88 In3Zn 0.996 1.78 0.6 1.29", "89 In3Zn 1.013 1.64 0.4 1.32", "90 InGaZn2 0.990 1.78 0.6 0.99", "91 In2Zn2 0.972 2.09 0.6 0.78", "92 In4 1.005 1.60 0.6 1.09", "93 In2Ga 1.011 1.69 1.5 0.73", "94 In4 0.977 2.09 0.6 0.99", "95 In4 1.041 1.45 0.4 1.19", "96 GaZn2 1.014 1.62 0.6 0.79", "97 In3Zn 0.993 1.77 1.5 0.57", "98 In3 0.990 1.72 0.6 0.10", "99 In2GaZn 1.004 1.68 0.7 0.66", "100 In2Zn2 0.976 1.95 0.4 1.06", "101 InGaZn2 1.038 1.48 0.8 0.00", "102 In2Zn2 1.004 1.60 0.4 0.71", "103 In4 1.012 1.67 0.6 1.40", "104 In2GaZn 1.010 1.61 1.3 1.04", "105 InGa2 0.970 2.28 0.3 0.89", "106 In3Zn 0.980 1.99 0.4 0.75", "107 In2Ga 1.019 1.58 0.6 0.82", "108 In2Zn 1.042 1.53 0.6 0.23", "109 In3Zn 0.986 1.90 0.8 0.64", "110 In2GaZn 0.977 1.95 0.7 1.02", "111 In3Zn 1.001 1.62 0.7 0.98", "112 In3Zn 1.015 1.69 0.8 1.15", "113 In3Ga 0.998 1.60 0.3 0.82", "114 InGaZn 1.014 1.60 0.8 0.35", "115 InGa2Zn 0.983 1.72 1.2 0.38", "116 In3Zn 1.004 1.59 0.8 1.09", "117 In3 0.969 2.15 1.6 0.37", "118 InZn2 0.975 2.01 1.3 0.57", "119 InZn3 1.007 1.59 1.1 0.53", "120 In2Zn 0.988 1.83 0.7 0.58", "121 InGaZn 0.987 1.82 0.6 0.49", "122 In2Zn2 0.969 2.24 0.9 0.95", "123 In2Zn2 0.980 2.02 1.2 0.68", "124 In4 0.988 1.77 0.6 0.82", "125 In4 1.041 1.47 0.6 0.16", "126 InZn3 0.973 2.19 0.6 0.82", "127 In2Zn2 0.977 2.06 1.1 0.81", "128 InGa2 1.030 1.48 0.6 0.87", "129 InGaZn2 1.007 1.59 0.8 1.05", "130 In3Zn 1.008 1.62 0.7 0.61", "131 In2Zn2 1.049 1.48 1.1 0.69", "132 InZn3 0.985 1.83 0.7 0.66", "133 In3Zn 1.001 1.69 0.8 0.91", "134 In3 0.969 2.20 0.2 0.71", "135 In3 0.976 2.08 0.7 0.54", "136 In2GaZn 0.999 1.66 0.5 1.10", "137 In3Ga 0.976 1.93 0.6 0.63", "138 In3Ga 0.992 1.70 0.6 1.05", "139 In3Zn 0.990 1.89 0.7 1.05", "140 In3Zn 1.007 1.64 0.5 1.35", "141 In2Zn2 0.970 2.44 0.6 0.56", "142 In2Zn 1.008 1.58 0.8 0.69", "143 In2Zn2 1.027 1.56 0.6 0.59", "144 In3Zn 0.974 2.04 0.5 0.89", "145 In3 0.975 2.08 0.6 0.65", "146 GaZn2 0.973 2.23 0.2 0.93", "147 InGaZn2 0.974 2.27 0.8 0.88", "148 In3 1.003 1.70 0.6 0.50", "149 InGa2 1.015 1.63 0.9 0.40", "150 In4Zn 0.971 2.15 1.0 0.83", "151 In2Zn2 0.979 1.81 0.8 0.41", "152 In3Zn 1.004 1.63 0.7 0.78", "153 In2Zn2 1.008 1.61 1.9 0.01", "154 In3Ga 1.020 1.60 1.2 1.24", "155 In2Zn2 1.028 1.54 0.8 0.41", "156 InGaZn 0.975 2.47 0.7 1.02", "157 In3Zn 1.023 1.53 0.9 0.83", "158 In4 0.998 1.74 1.8 0.15", "159 In4 0.978 2.02 0.7 0.67", "160 In4Zn 0.981 1.72 0.5 1.05", "161 In2Zn2 0.973 2.41 1.5 0.99", "162 In4Zn 1.014 1.56 0.9 1.52", "163 In3Ga 0.995 1.67 0.6 0.64", "164 In3Zn 0.993 1.79 0.5 1.18", "165 In2Zn2 0.972 2.26 0.8 0.98", "166 InZn3 1.048 1.45 0.9 0.00", "167 Ga2Zn2 0.972 2.21 1.6 1.15"], "mean_eV": 0.78, "standard_deviation_eV": 0.32, "mean_by_metals_eV": {"In3": "0.44 at 7 sites", "In2Zn": "0.47 at 6 sites", "InZn3": "0.50 at 4 sites", "InGaZn": "0.69 at 4 sites", "In2Zn2": "0.71 at 16 sites", "InGa2": "0.72 at 3 sites", "InGaZn2": "0.76 at 5 sites", "In4": "0.81 at 8 sites", "In2Ga": "0.88 at 3 sites", "In3Ga": "0.92 at 6 sites", "In2GaZn": "0.96 at 4 sites", "In3Zn": "0.97 at 20 sites", "In4Zn": "1.13 at 3 sites"}}, "cell's_gap_eV": {"r²SCAN": 1.07, "HSE06": 2.14, "DD-PBE0": 2.88, "HISS": 3.07, "HSE06, relaxed": 2.16}, "lowest_at_charge_+1": [{"site": "O 101 (InGaZn2)", "its_metals_in_the_perfect_film_(and_how_many_O_each_has)": "Ga at 1.86 Å (4 O), Zn at 1.97 Å (5 O), Zn at 2.21 Å (4 O), In at 2.37 Å (6 O)", "hydrogen_is": "a hydroxyl", "hydrogen": [{"nearest_O_Å": 1.035, "next_O_Å": 1.49, "between_those_O_Å": 2.5, "nearest_O's_metals": "Ga at 1.88 Å (4 O), Zn at 2.01 Å (5 O), In at 2.49 Å (6 O)", "Bader_charge_e": 0.63}], "H's_wavenumbers_cm⁻¹": [2371, 1313, 1064], "film's_change": {"furthest_move": "Zn by 0.81 Å", "move_over_0.5_Å": "1 Zn", "bonds_broken": "1 Zn–O", "bonds_made": "1 Zn–O"}, "atoms_within_3.5_Å_xyz": "H 0.00 0.00 0.00; O 0.22 0.68 -0.75; O -0.29 -0.69 1.28; Ga -1.44 1.39 -1.28; Zn -0.63 1.05 2.08; Zn 1.54 -1.27 1.41; Zn 2.10 1.37 -0.55; Zn -1.21 -2.37 0.84; O 2.73 0.30 1.00; O -1.51 0.11 -2.64; O -2.96 0.77 -0.46; In 0.55 -0.18 -3.07; O -1.96 -2.25 -0.94; O -1.39 2.64 1.31; O 2.53 0.22 -2.35", "formation_energy_eV": {"r²SCAN": -1.5, "HSE06": -1.4, "DD-PBE0": -1.08, "HISS": -1.06, "HSE06, relaxed": -1.36}}, {"site": "O 166 (InZn3)", "its_metals_in_the_perfect_film_(and_how_many_O_each_has)": "Zn at 1.90 Å (4 O), Zn at 1.94 Å (4 O), Zn at 1.95 Å (4 O), In at 2.64 Å (6 O)", "hydrogen_is": "a hydroxyl", "hydrogen": [{"nearest_O_Å": 1.048, "next_O_Å": 1.45, "between_those_O_Å": 2.48, "nearest_O's_metals": "Zn at 1.99 Å (4 O), Zn at 2.02 Å (4 O), Zn at 2.04 Å (4 O)", "Bader_charge_e": 0.63}], "H's_wavenumbers_cm⁻¹": [2212, 1321, 1177], "film's_change": {"furthest_move": "Zn by 0.86 Å", "move_over_0.5_Å": "1 Zn", "bonds_broken": "1 Zn–O", "bonds_made": "1 Zn–O"}, "atoms_within_3.5_Å_xyz": "H 0.00 0.00 0.00; O -0.16 -0.45 0.93; O 0.37 0.86 -1.11; Zn 1.72 -1.05 1.16; Zn -0.53 1.31 1.85; Zn -1.14 -2.21 0.55; Ga -1.27 1.59 -1.53; Zn 2.16 1.57 -0.81; O 2.85 0.52 0.74; O -1.85 -2.04 -1.21; O -2.83 0.99 -0.72; O -1.45 0.30 -2.90; O -1.29 2.86 1.05; In 0.65 0.04 -3.26; O 1.06 1.46 2.91; Ga -2.98 -0.66 -1.61", "formation_energy_eV": {"r²SCAN": -1.5, "HSE06": -1.4, "DD-PBE0": -1.08, "HISS": -1.04, "HSE06, relaxed": -1.36}}, {"site": "O 153 (In2Zn2)", "its_metals_in_the_perfect_film_(and_how_many_O_each_has)": "Zn at 1.97 Å (4 O), Zn at 2.05 Å (4 O), In at 2.08 Å (5 O), In at 2.23 Å (5 O)", "hydrogen_is": "a hydroxyl", "hydrogen": [{"nearest_O_Å": 1.008, "next_O_Å": 1.6, "between_those_O_Å": 2.59, "nearest_O's_metals": "Zn at 1.98 Å (5 O), Zn at 2.13 Å (5 O), In at 2.22 Å (5 O)", "Bader_charge_e": 0.62}], "H's_wavenumbers_cm⁻¹": [2873, 1144, 1061], "film's_change": {"furthest_move": "O by 1.88 Å", "move_over_0.5_Å": "5 O, 2 In and 1 Zn", "bonds_broken": "3 In–O and 3 Zn–O", "bonds_made": "3 In–O, 1 Ga–O and 2 Zn–O"}, "atoms_within_3.5_Å_xyz": "H 0.00 0.00 0.00; O -0.49 0.22 0.85; O 1.07 -0.44 -1.11; Zn 1.27 -0.14 2.00; Zn -1.27 -1.43 1.62; O 0.64 2.52 -0.06; Ga 0.38 0.27 -2.65; In -1.46 2.20 0.57; O -1.39 0.68 -2.32; In 2.48 1.31 -0.70; Zn 1.56 -2.31 -0.82; O 2.05 -1.89 1.04; In -2.93 -0.29 -1.19; O 2.70 1.16 1.47; O 0.29 -1.53 2.91; O -2.95 -1.55 0.54; O -3.26 1.28 0.07", "formation_energy_eV": {"r²SCAN": -1.49, "HSE06": -1.51, "DD-PBE0": -1.2, "HISS": -1.3, "HSE06, relaxed": -1.48}}], "lowest_H⁻_at_charge_−1,_from_170_starts": [{"hydrogen_is": "H on metal", "hydrogen": [{"nearest_O_Å": 2.541, "its_metals": "Zn at 1.63 Å (4 O), In at 2.00 Å (5 O)", "Bader_charge_e": -0.44}], "H's_wavenumbers_cm⁻¹": [1511, 878, 739], "film's_change": {"furthest_move": "Zn by 0.68 Å", "move_over_0.5_Å": "1 Zn and 1 O", "bonds_broken": "2 Zn–O", "bonds_made": "2 Zn–O"}, "atoms_within_3.5_Å_xyz": "H 0.00 0.00 0.00; Zn 0.10 0.66 -1.49; In -1.88 -0.30 0.61; Zn 1.00 -2.04 1.02; O -0.85 -2.33 0.53; O -0.93 1.48 1.87; O -0.76 -1.26 -2.39; O 0.67 2.65 -1.01; O -2.59 1.14 -0.76; O 1.15 -0.88 2.63; O 1.88 0.37 -2.32; In 0.31 3.11 1.07; O 2.27 -2.39 -0.39; O -0.88 1.56 -3.00", "formation_energy_eV": {"r²SCAN": 1.08, "HSE06": 1.04, "DD-PBE0": 0.72, "HISS": 0.71, "HSE06, relaxed": 1.0}}, {"hydrogen_is": "H on metal", "hydrogen": [{"nearest_O_Å": 2.714, "its_metals": "Zn at 1.70 Å (5 O), Zn at 1.76 Å (3 O)", "Bader_charge_e": -0.47}], "H's_wavenumbers_cm⁻¹": [1488, 806, 600], "film's_change": {"furthest_move": "Zn by 0.59 Å", "move_over_0.5_Å": "1 Zn and 1 O", "bonds_broken": "1 In–O and 1 Zn–O", "bonds_made": "1 In–O"}, "atoms_within_3.5_Å_xyz": "H 0.00 0.00 0.00; Zn -0.57 0.70 -1.44; Zn 0.28 -1.52 0.85; O -1.55 1.31 1.80; In -2.64 -0.32 0.77; O -1.55 -2.23 0.59; O 1.22 0.42 -2.48; O 1.54 -2.35 -0.35; O 0.47 -0.81 2.69; O 0.03 2.69 -1.08; O -1.37 -1.24 -2.31; O -2.77 0.96 -0.85; In 2.48 -1.02 -1.53; In -0.38 3.11 0.96; In 2.01 2.19 -1.67; O 1.52 2.48 1.79", "formation_energy_eV": {"r²SCAN": 1.12, "HSE06": 1.02, "DD-PBE0": 0.69, "HISS": 0.64, "HSE06, relaxed": 0.97}}], "level_(+1/−1)_with_H⁻_alone_at_−1,_from_the_conduction_edge_eV": {"r²SCAN": 1.29, "HSE06": 1.27, "DD-PBE0": 0.95, "HISS": 0.97, "HSE06, relaxed": 1.22}, "methods_agree_on_its_sign": true, "lowest_hydroxyls_beside_two_trapped_electrons_at_charge_−1,_from_401_starts": [{"hydrogen_is": "a hydroxyl", "hydrogen": [{"nearest_O_Å": 1.007, "next_O_Å": 1.63, "between_those_O_Å": 2.61, "nearest_O's_metals": "Zn at 2.02 Å (5 O), In at 2.17 Å (5 O), In at 2.54 Å (6 O)", "Bader_charge_e": 0.62}], "trapped_electrons": {"of_the_highest_filled_level": "In with 3 O has 22% (and gains 0.72 e), Zn with 3 O has 18% (and gains 0.39 e)", "closest_of_those_metals": "In–Zn at 2.54 Å, against 3.51 in the perfect film"}, "H's_wavenumbers_cm⁻¹": [2903, 1167, 1024], "film's_change": {"furthest_move": "O by 1.33 Å", "move_over_0.5_Å": "1 O and 1 In", "bonds_broken": "2 In–O, 1 Ga–O and 1 Zn–O", "bonds_made": "1 Ga–O"}, "atoms_within_3.5_Å_xyz": "H 0.00 0.00 0.00; O 0.72 0.20 -0.67; O -1.40 -0.54 0.66; Zn 1.25 -1.74 -0.85; In -0.43 0.72 -2.44; Ga -2.15 -1.51 -0.86; O -0.54 -2.58 -0.90; O -2.28 0.19 -1.67; In -2.35 1.33 0.92; O 1.94 0.07 2.10; Zn 0.51 2.94 -0.40; In 2.98 0.76 0.34; O -0.79 2.83 1.04; Zn -1.62 -1.70 2.13; O 1.73 -2.63 0.87; O 1.98 2.50 0.86; Ga 1.58 -1.69 2.46; O 0.64 2.54 -2.25; O 3.25 -0.99 -0.79", "formation_energy_eV": {"r²SCAN": 0.52, "HSE06": 0.33, "DD-PBE0": 0.01, "HISS": -0.03, "HSE06, relaxed": 0.3}, "notes": ["Here, in r²SCAN, the highest filled level lies over the conduction edge or within 0.3 eV of it, so in a larger cell the band may take its electrons."]}, {"hydrogen_is": "a hydroxyl", "hydrogen": [{"nearest_O_Å": 0.981, "next_O_Å": 1.88, "between_those_O_Å": 2.84, "nearest_O's_metals": "In at 2.21 Å (5 O), In at 2.42 Å (6 O), In at 2.47 Å (6 O)", "Bader_charge_e": 0.58}], "trapped_electrons": {"of_the_highest_filled_level": "In with 4 O has 17% (and gains 0.60 e), Zn with 3 O has 17% (and gains 0.44 e)", "closest_of_those_metals": "In–Zn at 2.66 Å, against 3.47 in the perfect film"}, "H's_wavenumbers_cm⁻¹": [3401, 926, 846], "film's_change": {"furthest_move": "O by 2.20 Å", "move_over_0.5_Å": "3 O and 1 In", "bonds_broken": "2 In–O and 3 Zn–O", "bonds_made": "3 In–O and 1 Zn–O"}, "atoms_within_3.5_Å_xyz": "H 0.00 0.00 0.00; O 0.81 0.13 0.54; O -1.27 -0.48 -1.29; Zn -1.41 -1.93 0.16; O 0.37 -2.54 0.77; In 2.07 1.22 -1.21; O 1.66 -0.66 -2.11; In -2.04 1.48 -1.17; In 2.15 -1.77 -0.28; O -0.01 1.90 -2.07; In 0.83 1.67 2.13; Zn -0.01 -0.04 -2.94; O -2.73 1.09 0.75; O 1.51 2.69 0.20; Zn -1.96 0.20 2.47", "formation_energy_eV": {"r²SCAN": 0.64, "HSE06": 0.54, "DD-PBE0": 0.22, "HISS": 0.3, "HSE06, relaxed": 0.51}, "notes": ["Here, in r²SCAN, the highest filled level lies over the conduction edge or within 0.3 eV of it, so in a larger cell the band may take its electrons.", "The film doesn't go back once this form is undone, but in r²SCAN stays 1.30 eV over where it began, which could hide a gain of its own."]}, {"hydrogen_is": "a hydroxyl", "hydrogen": [{"nearest_O_Å": 0.979, "next_O_Å": 2.02, "between_those_O_Å": 2.95, "nearest_O's_metals": "Zn at 1.99 Å (4 O), In at 2.24 Å (6 O)", "Bader_charge_e": 0.58}], "trapped_electrons": {"of_the_highest_filled_level": "In with 4 O has 18% (and gains 0.57 e), Zn with 4 O has 12% (and gains 0.23 e)", "closest_of_those_metals": "In–Zn at 2.60 Å, against 3.14 in the perfect film"}, "H's_wavenumbers_cm⁻¹": [3454, 938, 846], "film's_change": {"furthest_move": "O by 1.30 Å", "move_over_0.5_Å": "1 O and 1 Zn", "bonds_broken": "1 In–O, 1 Ga–O and 1 Zn–O", "bonds_made": "1 Zn–O"}, "atoms_within_3.5_Å_xyz": "H 0.00 0.00 0.00; O 0.80 -0.55 0.13; O -1.60 0.82 -0.92; Zn -0.17 0.76 -2.24; Zn 0.63 -1.65 1.78; In 0.60 -2.33 -1.21; O 0.92 -0.78 -2.69; O 1.37 2.02 -1.73; In -1.92 -1.92 1.34; O -1.47 -2.30 -1.38; O -2.03 0.52 2.25; O -0.42 3.01 0.64; Zn -2.63 -0.71 -1.54; Zn -0.82 1.97 2.30; Ga 1.22 2.92 -0.12; O 2.53 2.02 0.79; Zn -2.01 2.63 -0.44; In 3.35 0.14 0.93", "formation_energy_eV": {"r²SCAN": 0.81, "HSE06": 0.81, "DD-PBE0": 0.54, "HISS": 0.75, "HSE06, relaxed": 0.72}, "notes": ["Here, in r²SCAN, HSE06 and HISS, the highest filled level lies over the conduction edge or within 0.3 eV of it, so in a larger cell the band may take its electrons."]}], "that_level_with_the_lower_of_H⁻_and_a_hydroxyl_beside_two_trapped_electrons_eV": {"r²SCAN": 1.01, "HSE06": 0.92, "DD-PBE0": 0.6, "HISS": 0.63, "HSE06, relaxed": 0.89}, "methods_agree_on_that_one's_sign": true, "note_on_it": "In r²SCAN it rests on a shallow trap, whose electrons the band may take in a larger cell.", "notes": ["The defect was undone at 78 minima of charge +1, and the film gained under 0.05 eV at each."], "run_times": ["rough r²SCAN relaxations of a search, in our DFT code, 182 runs (168 to 169 atoms): 130 to 3,127 s each on 4 vCPUs (AMD EPYC, Intel Xeon).", "r²SCAN single points at the search's sites, with the search for lower states, in our DFT code, 4 runs (169 atoms): 86 to 119 s each on one H200.", "r²SCAN single points at the search's sites, with the search for lower states, in our DFT code (169 atoms): 38 s on one H100.", "r²SCAN relaxation and single point, in our DFT code, 9 runs (169 atoms): 17 to 21 s each on one H200.", "single points in HSE06, DD-PBE0, HISS, with the search for lower states, in our DFT code, 21 runs (168 to 169 atoms): 39 to 66 s each on one H200.", "HSE06 relaxation and single point, in our DFT code, 10 runs (168 to 169 atoms): 21 to 35 s each on one H200.", "r²SCAN relaxation and single point, in our DFT code, 6 runs (168 to 169 atoms): 183 to 879 s each on 8 vCPUs (AMD EPYC, Intel Xeon).", "rough r²SCAN relaxations of a search, in our DFT code (168 atoms): 57 s on 8 vCPUs (AMD EPYC).", "single points in r²SCAN, HSE06, DD-PBE0, HISS, with the search for lower states, in our DFT code (168 atoms): 125 s on one H200.", "single points in HSE06, with the search for lower states, in our DFT code (168 atoms): 42 s on one H200.", "the whole cell's rough r²SCAN force constants, by finite differences, in our DFT code, 18 runs (169 atoms): 143 to 202 s each on one H200.", "r²SCAN saddle search and single point, in our DFT code, 11 runs (169 atoms): 17 to 21 s each on one H200.", "HSE06 saddle search and single point, in our DFT code, 11 runs (169 atoms): 32 to 83 s each on one H200.", "the molecule H₂ in each method, in our DFT code (2 atoms): 44 s on one H200.", "single points in HSE06, DD-PBE0, HISS, with the search for lower states, in our DFT code, 12 runs (169 atoms): 42 to 72 s each on one H100.", "HSE06 relaxation and single point, in our DFT code, 4 runs (169 atoms): 26 to 32 s each on one H100.", "the whole cell's rough r²SCAN force constants, by finite differences, in our DFT code, 9 runs (169 atoms): 146 to 191 s each on one H100.", "r²SCAN saddle search and single point, in our DFT code, 8 runs (169 atoms): 184 to 723 s each on 8 vCPUs (AMD EPYC, Intel Xeon).", "HSE06 saddle search and single point, in our DFT code, 8 runs (169 atoms): 31 to 41 s each on one H100.", "r²SCAN force constants by finite differences, in our DFT code, 9 runs (169 atoms): 11 to 20 s each on one H200.", "r²SCAN force constants by finite differences, in our DFT code, 4 runs (169 atoms): 365 to 461 s each on 8 vCPUs (AMD EPYC, Intel Xeon)."]}